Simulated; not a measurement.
{"formula": "LiMoO2(PO4)", "space_group": "P2_1/c", "property": "band gap under pressure", "method": {"name": "r²SCAN, from cells of slightly less and more volume with the shape and atoms relaxed, at 0 K", "program": "dft", "known_error": "In our tests of r²SCAN on nine mostly stiff crystals without moments, the gap's dE/d ln V was on average 1.0 eV from the measured one and its dE/dP 7 meV per GPa, though a soft crystal's error per GPa can be many times that."}, "notes": ["The remaining notes are on the crystal's structure and ground state.", "In a wide-gap oxide of Ti, V, Nb, Ta, Mo or W, the gap in r²SCAN is typically 0 to 15% below the measured edge of absorption, by our tests."], "values": {"gap_slope_with_pressure_meV_per_GPa": 40.3, "gap_slope_with_log_volume_eV": -2.12, "least_direct_gap_slope_with_log_volume_eV": -2.56, "hydrostatic_bulk_modulus_GPa": 52.6}, "structure": {"cell": {"a": 6.343, "b": 7.617, "c": 9.323, "beta": 94.7}, "sites": [["Li", "4e", 0.0489, 0.1747, 0.4591], ["Mo", "4e", 0.2379, 0.0339, 0.8037], ["P", "4e", 0.253, 0.047, 0.1645], ["O", "4e", 0.0717, 0.5882, 0.6569], ["O", "4e", 0.159, 0.0048, 0.6231], ["O", "4e", 0.2256, 0.1801, 0.2837], ["O", "4e", 0.2279, 0.6695, 0.3738], ["O", "4e", 0.2648, 0.1404, 0.0202], ["O", "4e", 0.4602, 0.5595, 0.7007]], "relaxed_in": "r²SCAN", "starting_structure": "a measured one from the Crystallography Open Database"}, "ground_state": {"method": "r²SCAN", "program": "dft", "energy_above_hull_meV_per_atom": 0, "band_gap_eV": 3.12, "magnetic_order": "none"}, "notes_on_the_results": {"notes": ["With 2% less and more volume (steps of 0.02 in ln V), and the shape and atoms relaxed, the pressure changes by +1.12 and −0.98 GPa, which is a bulk modulus of 52.6 GPa. Each 1% of volume changes a by 0.12%, b by 0.58% and c by 0.31%, and the angles too.", "The r²SCAN gap changes by +42 meV when squeezed and by −42 meV when stretched, so dE/d ln V is −2.12 eV and dE/dP is 40.3 meV per GPa.", "The least direct gap changes by +51 meV when squeezed and by −51 meV when stretched, so its dE/d ln V is −2.56 eV and its dE/dP is 48.6 meV per GPa."]}, "run_times": {"this_property": ["r²SCAN relaxation in a fixed cell, 7 runs (36 atoms, 90 k-points): from 28 s (4 steps) to 58 s (8 steps) on 16 vCPUs (AMD EPYC), summing to 5.2 min.", "r²SCAN single point with band energies, 3 runs (36 atoms, 24 k-points): from 11 s (bands at 30 k-points) to 20 s (bands at 58 k-points) on 16 vCPUs (AMD EPYC), summing to 47 s.", "Together these used 95 vCPU-minutes."]}}